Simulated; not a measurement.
{"formula": "C14H14MnN10", "space_group": "P2_1/c", "property": "orbital make-up of the electronic states", "method": {"name": "r²SCAN+rVV10, with Löwdin's projections of the states", "program": "our DFT code", "known_error": "In our tests on 61 crystals, our DFT code and VASP agreed within 0.05 eV on a centre and 1 point on a share nine times in ten, but another choice of orbitals often changes a share by 10 to 60% of itself, and typically moves a centre by 0.1 eV, or by 0.3 for an early metal's d and 0.7 for a metal's p."}, "notes": ["Our DFT code projects the states on free atoms' orbitals, made orthogonal by Löwdin's method, and our own script averages over energy, so counts and shares are approximate.", "A shell's centre is the mean energy of the middle 80% of its filled states, over all its element's atoms, and its marks are the means around their 10% and 90% points. Its count includes its share of the bonds, so a formally empty shell has one too.", "What a shell has below the lowest energy that is counted, as in the 2s bands of N, O and F, is left out, so its count can be short.", "Energies are from the valence-band top, and states are counted down to −12 eV. A shell may have gaps between its marks, so its centre is a mean and needn't be a level. Weight in a distant band can pull a mark far out, and the centre too.", "The shares of the highest filled and the lowest empty state are means over any states that are degenerate with them. Those within 0.3 eV can differ, since a flatter band nearby can outweigh that state.", "The rest of the states lies in shells that aren't named, such as most elements' outer s, or in no orbital, as between the atoms. Most metals' empty p shells aren't projected on, so their neighbours' counts and shares take in part of that weight.", "The remaining notes are on the crystal's structure and ground state.", "r²SCAN makes azides too stable beside N₂. So an azide can seem stable though the real one would release energy by giving off N₂.", "Without a U, the gap in r²SCAN+rVV10 of a compound with moments on an open d shell can be several times too narrow.", "r²SCAN+rVV10 can choose the wrong magnetic order, or give one to a crystal that really has none."], "caution": "The crystal's structure or ground state is in some doubt; see the notes after the results.", "structure": {"cell": {"a": 12.045, "b": 8.466, "c": 7.835, "beta": 101.79}, "sites": [["Mn", "2a", 0, 0, 0], ["C", "4e", 0.1325, 0.1781, 0.5375], ["C", "4e", 0.2095, 0.0654, 0.6166], ["C", "4e", 0.2443, 0.1198, 0.1709], ["C", "4e", 0.3079, 0.1135, 0.7317], ["C", "4e", 0.3254, 0.2235, 0.2552], ["C", "4e", 0.3732, 0.6733, 0.2802], ["C", "4e", 0.388, 0.5026, 0.328], ["N", "4e", 0.0502, 0.5949, 0.758], ["N", "4e", 0.0806, 0.7126, 0.8313], ["N", "4e", 0.1115, 0.6722, 0.4112], ["N", "4e", 0.1475, 0.167, 0.0656], ["N", "4e", 0.4645, 0.055, 0.9534], ["H", "4e", 0.0555, 0.1421, 0.4486], ["H", "4e", 0.1905, 0.5583, 0.0916], ["H", "4e", 0.2548, -0.0069, 0.1875], ["H", "4e", 0.2943, 0.7158, 0.3134], ["H", "4e", 0.3649, 0.6901, 0.1399], ["H", "4e", 0.4015, 0.1803, 0.3406], ["H", "4e", 0.4442, 0.7423, 0.3498]], "relaxed_in": "r²SCAN+rVV10", "starting_structure": "a measured one from the Crystallography Open Database"}, "values": {"filled_shells": {"Mn 3d": {"electrons_per_atom": 5.2, "centre_eV": -2.01, "lower_mark_eV": -5.1, "upper_mark_eV": 0.0}, "C 2p": {"electrons_per_atom": 2.6, "centre_eV": -6.03, "lower_mark_eV": -9.0, "upper_mark_eV": -2.7}, "N 2p": {"electrons_per_atom": 3.2, "centre_eV": -5.31, "lower_mark_eV": -8.5, "upper_mark_eV": -1.5}, "H 1s": {"electrons_per_atom": 0.6, "centre_eV": -6.57, "lower_mark_eV": -9.1, "upper_mark_eV": -4.5}}, "shares_within_0.3_eV_of_the_valence_band_top_percent": {"Mn 3d": 52, "N 2p": 37, "C 2p": 2, "H 1s": 1, "the rest": 8}, "shares_within_0.3_eV_of_the_conduction_band_bottom_percent": {"C 2p": 66, "N 2p": 27, "H 1s": 3, "Mn 3d": 1, "the rest": 3}, "shares_of_the_highest_filled_state_percent": {"Mn 3d": 54, "N 2p": 32, "C 2p": 3, "H 1s": 2, "the rest": 9}, "shares_of_the_lowest_empty_state_percent": {"C 2p": 65, "N 2p": 27, "H 1s": 3, "Mn 3d": 2, "the rest": 3}}, "ground_state": {"method": "r²SCAN+rVV10", "program": "our DFT code", "energy_above_hull_meV_per_atom": 280, "magnetic_order": "antiferromagnetic"}, "notes_on_the_results": {"notes": ["The remaining notes are on the crystal's structure and ground state.", "Its volume ends 8% smaller than in the measured structure from which it began."]}, "run_times": {"this_property": ["Our DFT code, r²SCAN+rVV10 single point with density of states (78 atoms, 48 k-points, 280-point k-mesh for the density of states, spin-polarised): 8.9 min on 16 vCPUs (AMD EPYC)."]}}